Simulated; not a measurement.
{"formula": "C22H12S2", "space_group": "P1", "property": "orbital make-up of the electronic states", "method": {"name": "r²SCAN+rVV10, with Löwdin's projections of the states", "program": "our DFT code", "known_error": "In our tests on 61 crystals, our DFT code and VASP agreed within 0.05 eV on a centre and 1 point on a share nine times in ten, but another choice of orbitals often changes a share by 10 to 60% of itself, and typically moves a centre by 0.1 eV, or by 0.3 for an early metal's d and 0.7 for a metal's p."}, "notes": ["Our DFT code projects the states on free atoms' orbitals, made orthogonal by Löwdin's method, and our own script averages over energy, so counts and shares are approximate.", "A shell's centre is the mean energy of the middle 80% of its filled states, over all its element's atoms, and its marks are the means around their 10% and 90% points. Its count includes its share of the bonds, so a formally empty shell has one too.", "Energies are from the valence-band top, and states are counted down to −12 eV, or −17 for C 2p and S 3p. A shell may have gaps between its marks, so its centre is a mean and needn't be a level. Weight in a distant band can pull a mark far out, and the centre too.", "The shares of the highest filled and the lowest empty state are means over any states that are degenerate with them. Those within 0.3 eV can differ, since a flatter band nearby can outweigh that state.", "The rest of the states lies in shells that aren't named, such as most elements' outer s, or in no orbital, as between the atoms."], "caution": "The crystal's structure or ground state is in some doubt; see the notes after the results.", "structure": {"cell": {"a": 6.137, "b": 7.416, "c": 16.067, "alpha": 91, "beta": 92.36, "gamma": 90.12}, "sites": [["C", "1a", 0, 0, 0], ["C", "1a", -0.0013, 0.3882, 0.3523], ["C", "1a", 0.061, 0.4922, 0.9915], ["C", "1a", 0.0816, 0.4528, 0.9067], ["C", "1a", 0.1235, 0.9746, 0.2273], ["C", "1a", 0.1361, 0.3658, 0.493], ["C", "1a", 0.1434, 0.3914, 0.6469], ["C", "1a", 0.1476, 0.3909, 0.7357], ["C", "1a", 0.1476, 0.0103, 0.145], ["C", "1a", 0.1648, 0.3373, 0.4082], ["C", "1a", 0.2103, 0.4965, 0.1363], ["C", "1a", 0.2268, 0.4528, 0.0502], ["C", "1a", 0.2798, 0.3693, 0.8792], ["C", "1a", 0.3074, 0.3389, 0.793], ["C", "1a", 0.3104, 0.8253, 0.5276], ["C", "1a", 0.3432, 0.8394, 0.4433], ["C", "1a", 0.3763, 0.4562, 0.1923], ["C", "1a", 0.4229, 0.3668, 0.0231], ["C", "1a", 0.4437, 0.3267, 0.9387], ["C", "1a", 0.4652, 0.8295, 0.9093], ["C", "1a", 0.4726, 0.8874, 0.5851], ["C", "1a", 0.4774, 0.8958, 0.6736], ["C", "1a", 0.4896, 0.8668, 0.8272], ["C", "1a", 0.5351, 0.9165, 0.4151], ["C", "1a", 0.5675, 0.3685, 0.1659], ["C", "1a", 0.5904, 0.3256, 0.0836], ["C", "1a", 0.6194, 0.8334, 0.0526], ["C", "1a", 0.6367, 0.872, 0.9683], ["C", "1a", 0.6699, 0.9576, 0.5556], ["C", "1a", 0.6701, 0.9617, 0.7096], ["C", "1a", 0.6863, 0.9481, 0.7984], ["C", "1a", 0.7002, 0.9757, 0.4707], ["C", "1a", 0.7682, 0.841, 0.1973], ["C", "1a", 0.778, 0.4973, 0.4643], ["C", "1a", 0.7859, 0.8769, 0.1112], ["C", "1a", 0.808, 0.4692, 0.3803], ["C", "1a", 0.8333, 0.9566, 0.9408], ["C", "1a", 0.8527, 0.9936, 0.8552], ["C", "1a", 0.9148, 0.4978, 0.8472], ["C", "1a", 0.9322, 0.8882, 0.2537], ["C", "1a", 0.9417, 0.4442, 0.5221], ["C", "1a", 0.9473, 0.4667, 0.7645], ["C", "1a", 0.9522, 0.4559, 0.6105], ["C", "1a", 0.9812, 0.9628, 0.0842], ["H", "1a", 0.018, 0.3651, 0.2863], ["H", "1a", 0.064, 0.5637, 0.1564], ["H", "1a", 0.1469, 0.0653, 0.9799], ["H", "1a", 0.1609, 0.7678, 0.5495], ["H", "1a", 0.2503, 0.0137, 0.2731], ["H", "1a", 0.2194, 0.7893, 0.3986], ["H", "1a", 0.2936, 0.0764, 0.1249], ["H", "1a", 0.3131, 0.2757, 0.3868], ["H", "1a", 0.3182, 0.7661, 0.9303], ["H", "1a", 0.361, 0.4911, 0.2577], ["H", "1a", 0.4586, 0.2804, 0.7726], ["H", "1a", 0.4722, 0.769, 0.073], ["H", "1a", 0.5567, 0.9291, 0.3489], ["H", "1a", 0.5921, 0.263, 0.9184], ["H", "1a", 0.621, 0.7752, 0.2168], ["H", "1a", 0.6307, 0.5603, 0.4857], ["H", "1a", 0.6956, 0.3338, 0.2113], ["H", "1a", 0.6829, 0.5117, 0.3353], ["H", "1a", 0.7364, 0.2592, 0.0631], ["H", "1a", 0.766, 0.5598, 0.8679], ["H", "1a", 0.8486, 0.0352, 0.4488], ["H", "1a", 0.9166, 0.8596, 0.3192], ["H", "1a", 0.9133, 0.5572, 0.0117], ["H", "1a", 1.0007, 0.0568, 0.8348], ["S", "1a", 0.2979, 0.82, 0.7459], ["S", "1a", 0.3224, 0.3152, 0.5738], ["S", "1a", 0.7643, 0.5217, 0.6827], ["S", "1a", 0.8539, 0.0209, 0.6361]], "relaxed_in": "r²SCAN+rVV10", "starting_structure": "a measured one from the Crystallography Open Database"}, "values": {"filled_shells": {"C 2p": {"electrons_per_atom": 3.0, "centre_eV": null, "lower_mark_eV": null, "upper_mark_eV": -2.2}, "H 1s": {"electrons_per_atom": 0.7, "centre_eV": -6.77, "lower_mark_eV": -10.6, "upper_mark_eV": -4.0}, "S 3p": {"electrons_per_atom": 3.9, "centre_eV": -4.46, "lower_mark_eV": -8.8, "upper_mark_eV": -1.1}}, "shares_within_0.3_eV_of_the_valence_band_top_percent": {"C 2p": 78, "S 3p": 20, "the rest": 1}, "shares_within_0.3_eV_of_the_conduction_band_bottom_percent": {"C 2p": 95, "S 3p": 2, "the rest": 3}, "shares_of_the_highest_filled_state_percent": {"C 2p": 73, "S 3p": 25, "the rest": 1}, "shares_of_the_lowest_empty_state_percent": {"C 2p": 95, "S 3p": 1, "the rest": 4}}, "ground_state": {"method": "r²SCAN+rVV10", "program": "our DFT code", "energy_above_hull_meV_per_atom": 159, "magnetic_order": "none"}, "notes_on_the_results": {"notes": ["Part of C 2p lies far down, among the s bands, which pull its lower mark down to −12.5 eV, and can pull its centre too, which comes out at −6.25 eV, so neither is given as a value.", "The remaining notes are on the crystal's structure and ground state.", "In our tests on crystals of molecules, so narrow a gap in r²SCAN+rVV10 was typically 25 to 40% narrower than HSE06's, which may itself be too narrow."]}, "run_times": {"this_property": ["Our DFT code, r²SCAN+rVV10 single point with density of states (72 atoms, 48 k-points, 288-point k-mesh for the density of states): 6.7 min on 16 vCPUs (AMD EPYC)."]}}